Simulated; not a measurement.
{"formula": "B6O", "space_group": "R-3m", "property": "the elastic constants, and the bulk, shear and Young's moduli", "method": {"name": "small strains, starting from the crystal as relaxed in optB88-vdW", "program": "VASP 6.6.1", "run_in": "optB88-vdW", "as_run": ["VASP strained the relaxed crystal, in optB88-vdW."], "in_general": "The cell is strained slightly along each independent direction, its atoms are relaxed, and the elastic constants are read from the stresses, in the ground state's own method and magnetic order. The moduli are Hill's means for a dense polycrystal at 0 K. They say how a perfect crystal gives at first, and nothing of when it yields or breaks. Our DFT code, VASP or ABINIT gives the forces and stresses, and our own scripts fit the constants to them. Outside our DFT code they also relax the atoms, and they correct VASP's stress for its cutoff."}, "notes": ["VASP strained the relaxed crystal, in optB88-vdW."], "values": {"bulk_modulus_in_GPa": 227, "shear_modulus_in_GPa": 208, "Young's_modulus_in_GPa": 477}, "structure": {"cell": {"a": 5.39, "c": 12.3}, "sites": [["B", "18h", 0.1104, 0.8896, 0.3871], ["B", "18h", 0.1584, 0.8416, 0.1404], ["O", "6c", 0, 0, 0.1216]], "relaxed_in": "optB88-vdW", "starting_structure": "a measured one from the Crystallography Open Database"}, "notes_on_the_results": {"notes": ["Elastic constants in GPa (atoms relaxed under strains of about 1%, x along a and y in the plane of a and b): C₁₁ = 584, C₁₂ = 121, C₁₃ = 50.3, C₃₃ = 458, C₄₄ = 178, C₁₄ = 23.0.", "A polycrystal, by Hill's mean: bulk modulus 227 GPa, shear modulus 208 GPa, Young's modulus 477 GPa, Poisson's ratio 0.15."]}, "run_times": {"this_calculation": ["The learned potential PET-OMat, finite-difference Hessian to precondition DFT's relaxation, 4 runs (14 atoms): 10 to 11 s each on 4 vCPUs (Intel Xeon), summing to 43 s.", "VASP, optB88-vdW relaxation in a fixed cell for the elastic constants, 4 runs (14 atoms, 243 k-points, 3 steps): 2.1 to 3.5 min each on 16 vCPUs, summing to 11 min.", "Together these used 2.9 vCPU-hours."]}}